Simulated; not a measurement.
{"formula": "C4H14Cl2NO8Sm", "space_group": "P2_1", "property": "effective masses", "method": {"name": "r²SCAN+rVV10 without spin–orbit coupling or phonons, as the bare bands' conductivity masses, averaged over each edge's carriers at 300 K", "program": "Our DFT code and BoltzTraP2 26.3.1"}, "notes": ["The layers lie in the bc plane.", "A carrier's mass is the harmonic mean over directions.", "The distance to the next band is the least at one k-point, among the states within 0.1 eV of the edge.", "Real 4f levels, which are left out, can lie within the gap, and then take the place of a band edge.", "Values are capped at 50 mₑ. A heavier mass is only rough, and the interpolation's noise can make it far too light.", "Coordinates of k are in the reciprocal axes of the conventional cell.", "The remaining notes are on the crystal's structure and ground state.", "Sm is calculated as trivalent, with its 4f electrons held in the core, so their moment and levels are left out. Its PAW file is pslibrary's, regenerated with an added f projector that was set by agreement with VASP.", "Sm's empty 4f level may really lie below the conduction band, and narrow the gap.", "The gap in r²SCAN+rVV10 is usually too narrow, unless a real 4f level lies inside it."], "caution": "Some of these results are doubtful; see the notes after them.", "values": {"electron_mass_mₑ": 2.4, "electron_masses_by_direction_mₑ": {"along b": 1.9, "at 11° from [101]": 1.9, "at 13° from [10−1]": 5.0}, "electron_mass_within_layers_mₑ": 2.1, "electron_density_of_states_mass_mₑ": 2.5, "effective_density_of_conduction_states_at_300_K_per_cm3": 9.9e+19, "conduction_bottom_at": "zone-boundary point k = (0.5, 0, 0)", "distance_to_the_next_conduction_band_eV": 0.21, "hole_mass_mₑ": 9.1, "hole_masses_by_direction_mₑ": {"along b": 3.9, "at 10° from [10−1]": 19, "at 11° from [101]": "over 50"}, "hole_mass_within_layers_mₑ": 6.7, "hole_density_of_states_mass_mₑ": 10, "effective_density_of_valence_states_at_300_K_per_cm3": 7.9e+20, "valence_top_at": "near k = (0.27, 0, 0.39)", "distance_to_the_next_valence_band_eV": 0.0}, "structure": {"cell": {"a": 9.019, "b": 7.321, "c": 9.201, "beta": 91.35}, "sites": [["N", "2a", 0.156, 0.0162, 0.2838], ["H", "2a", 0.0613, 0.0211, 0.2182], ["H", "2a", 0.1228, 1.0145, 0.3903], ["H", "2a", 0.1569, 0.7349, 0.2577], ["H", "2a", 0.1667, 0.4221, 0.2597], ["H", "2a", 0.1839, 0.7203, 0.6525], ["H", "2a", 0.1706, 0.0345, 0.6852], ["H", "2a", 0.2212, 0.1289, 0.2672], ["H", "2a", 0.2194, 0.4095, 0.0978], ["H", "2a", 0.2066, 0.8813, 0.0184], ["H", "2a", 0.2443, 0.5835, 0.7702], ["H", "2a", 0.2391, 0.3486, 0.4854], ["H", "2a", 0.2331, 0.1751, 0.7984], ["H", "2a", 0.3402, 0.7175, 0.068], ["H", "2a", 0.3837, 0.2609, 0.5584], ["Sm", "2a", 0.4837, 0.8846, 0.717], ["C", "2a", 0.2376, 0.8458, 0.2499], ["C", "2a", 0.2967, 0.8516, 0.0969], ["C", "2a", 0.3575, 0.8114, 0.3666], ["C", "2a", 0.4191, 0.9905, 0.0764], ["O", "2a", 0.254, 0.4043, 0.2001], ["O", "2a", 0.2617, 0.073, 0.7361], ["O", "2a", 0.2747, 0.6768, 0.7004], ["O", "2a", 0.3426, 0.3178, 0.4703], ["O", "2a", 0.3534, 0.9016, 0.4813], ["O", "2a", 0.4483, 0.0998, 0.1791], ["O", "2a", 0.4517, 0.6895, 0.3388], ["O", "2a", 0.4849, 0.9897, 0.9577], ["Cl", "2a", 0.0088, 0.3976, 0.425], ["Cl", "2a", 0.1253, 0.3962, 0.8969]], "relaxed_in": "r²SCAN+rVV10", "starting_structure": "a measured one from the Crystallography Open Database"}, "ground_state": {"method": "r²SCAN+rVV10", "program": "our DFT code", "energy_above_hull_meV_per_atom": 59, "magnetic_order_without_4f_moments": "none"}, "notes_on_the_results": {"notes": ["Holes, whose edge lies at a point near k = (0.27, 0, 0.39): 3.86 mₑ along b, 19.4 at 10° from [10−1] and 52 at 11° from [101], with a harmonic mean of 9.09. Within the layers the mass runs from 3.86 mₑ along b to 24.2 along c, with a harmonic mean of 6.65. Their density-of-states mass, with all bands and valleys, is 9.99 mₑ. At the edge's own wavevector, the next band lies 0.07 eV lower. Among the states within 0.1 eV of the edge, that vertical distance falls to zero.", "HSE06 puts the valence top at zone-boundary point k = (0.5, 0, 0), so the holes' masses may differ from these.", "The remaining notes are on the crystal's structure and ground state.", "Its volume ends 5% smaller than in the measured structure from which it began. The calculation leaves out thermal and zero-point expansion."], "on_the_method": {"known_error": "We have no test on bands as narrow as its holes', whose masses depend strongly on the functional, and whose real carriers often hop as small polarons."}}, "run_times": {"this_property": ["Our DFT code, r²SCAN+rVV10 single point with band energies, 6 runs (60 atoms, 16 k-points): from 8 s (bands at 1 k-point) to 2.3 min (bands at 320 k-points) on 16 vCPUs (AMD EPYC), summing to 8.0 min.", "BoltzTraP2, band interpolation and Boltzmann transport (60 atoms, 16 bands, 299 irreducible k-points): 5 s on 4 vCPUs (Intel Xeon).", "Together these used 2.1 vCPU-hours."]}}